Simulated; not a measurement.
{"formula": "Hf2ZrRh3", "space_group": "P-3m1", "property": "orbital make-up of the electronic states", "method": {"name": "r²SCAN, with Löwdin's projections of the states", "program": "our DFT code", "known_error": "In our tests on 61 crystals, our DFT code and VASP agreed within 0.05 eV on a centre and 1 point on a share nine times in ten, but another choice of orbitals often changes a share by 10 to 60% of itself, and typically moves a centre by 0.1 eV, or by 0.3 for an early metal's d and 0.7 for a metal's p."}, "notes": ["Our DFT code projects the states on free atoms' orbitals, made orthogonal by Löwdin's method, and our own script averages over energy, so counts and shares are approximate.", "A shell's centre is the mean energy of the middle 80% of its filled states, over all its element's atoms, and its marks are the means around their 10% and 90% points. Its count includes its share of the bonds, so a formally empty shell has one too.", "Energies are from the Fermi level, and states are counted down to −12 eV, or −17 for Hf 5d and Zr 4d. A shell may have gaps between its marks, so its centre is a mean and needn't be a level. Weight in a distant band can pull a mark far out, and the centre too.", "Densities of states are of both spins, and are converged to about 5%, except beside narrow peaks and in dips. Those at the Fermi level are averaged over about 0.1 eV, so beside a steep edge they take in its tail.", "The rest of the states lies in shells that aren't named, such as most elements' outer s, or in no orbital, as between the atoms. Most metals' empty p shells aren't projected on, so their neighbours' counts and shares take in part of that weight.", "These states are calculated without spin–orbit coupling, which would split Hf 5d."], "structure": {"cell": {"a": 4.565, "c": 5.809}, "sites": [["Hf", "2d", "1/3", "2/3", 0.3275], ["Zr", "1a", 0, 0, 0], ["Rh", "1b", 0, 0, 0.5], ["Rh", "2d", "1/3", "2/3", 0.7934]], "relaxed_in": "r²SCAN", "starting_structure": "a calculated one from the Alexandria database"}, "values": {"filled_shells": {"Hf 5d": {"electrons_per_atom": 2.8, "centre_eV": -3.18, "lower_mark_eV": -4.9, "upper_mark_eV": -0.6}, "Zr 4d": {"electrons_per_atom": 2.9, "centre_eV": -2.68, "lower_mark_eV": -4.8, "upper_mark_eV": -0.3}, "Rh 4d": {"electrons_per_atom": 8.3, "centre_eV": -3.26, "lower_mark_eV": -4.7, "upper_mark_eV": -1.6}}, "states_at_the_fermi_level_per_eV_per_atom": 0.76, "mean_states_per_eV_per_atom_in_ranges_from_the_fermi_level": {"−1.5 to 0 eV": 0.51, "−0.3 to 0 eV": 0.68, "0 to 0.3 eV": 0.83, "0 to 1.5 eV": 1.0}, "shares_at_the_fermi_level_percent": {"Rh 4d": 33, "Hf 5d": 28, "Zr 4d": 21, "the rest": 18}, "states_at_the_fermi_level_per_eV_per_atom_of_its_element": {"Hf 5d": 0.63, "Zr 4d": 0.96, "Rh 4d": 0.51}}, "ground_state": {"method": "r²SCAN", "program": "our DFT code", "energy_above_hull_meV_per_atom": 79, "magnetic_order": "none"}, "notes_on_the_results": {"notes": ["Within 1.5 eV of the Fermi level the density of states, per eV and atom and averaged over about 0.1 eV, is highest (1.41) at +1.25 eV. Within 1.5 eV of the Fermi level it is lowest (0.22) at −1.10 eV."]}, "run_times": {"this_property": ["Our DFT code, r²SCAN single point with density of states (6 atoms, 486 k-points, 3,468-point k-mesh for the density of states): 9 s on 16 vCPUs (AMD EPYC)."]}}